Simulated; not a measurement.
{"formula": "GaSb", "space_group": "F-43m", "property": "relaxed structure and ground state", "method": {"name": "r²SCAN", "program": "ABINIT 10.8.3", "in_general": "The crystal is relaxed with density functional theory in ABINIT, a plane-wave PAW code, using r²SCAN, a meta-GGA functional, with spin. DFT starts from a learned potential's guess (PET-MAD or PET-OMat) where that lies near the starting structure, and from the starting structure too where the guess goes far. A few collinear magnetic orders are tried wherever a moment survives, and the relaxation keeps the starting symmetry unless such an order lowers it. All this is at 0 K, for perfectly ordered crystals, without zero-point energy, spin–orbit coupling, a Hubbard U or long-range dispersion forces. ABINIT's PAW files are the JTH set, which was made with PBE."}, "structure": {"cell": {"a": 6.13}, "sites": [["Ga", "4a", 0, 0, 0], ["Sb", "4c", 0.25, 0.25, 0.25]], "relaxed_in": "r²SCAN", "starting_structure": "a calculated one from the Materials Project", "before_relaxation": {"space_group": "F-43m", "cell": {"a": 6.137}, "sites": [["Ga", "4a", 0, 0, 0], ["Sb", "4c", 0.25, 0.25, 0.25]]}}, "values": {"volume_Å3_per_atom": 28.79, "density_g_per_cm3": 5.52, "formation_energy_eV_per_atom": -0.233, "band_gap_eV": 0.42, "least_direct_gap_eV": 0.42, "magnetic_order": "none"}, "notes_on_the_results": {"notes": ["Relaxed GaSb: space group F-43m, 2 atoms in the primitive cell, 28.79 Å³ per atom, 5.52 g/cm³", "Neighbours: Ga has 4 Sb at 2.65 Å [tetrahedron]. Sb has 4 Ga at 2.65 Å [tetrahedron].", "Formation energy: −0.233 eV per atom, from α-Ga (space group Cmce) and rhombohedral Sb (space group R-3m).", "Magnetism: no moments survive from a start with parallel spins.", "Band gap (r²SCAN): 0.42 eV, direct, at Γ."]}, "run_times": {"this_calculation": ["ABINIT, r²SCAN single point, 2 runs (2 atoms): 37 s (7×7×7 k-mesh) and 58 s (5×5×5 k-mesh, spin-polarised, light settings) on 16 vCPUs (AMD EPYC).", "The learned potential PET-OMat, finite-difference Hessian to precondition DFT's relaxation (2 atoms): 10 s on 4 vCPUs (AMD EPYC).", "ABINIT, r²SCAN relaxation (2 atoms, 6×6×6 k-mesh, 3 steps): 83 s on 16 vCPUs (AMD EPYC).", "ABINIT, r²SCAN single point with band energies (2 atoms, 7×7×7 k-mesh, bands at 74 k-points): 52 s on 16 vCPUs (Intel Xeon).", "Together these used 62 vCPU-minutes."]}}